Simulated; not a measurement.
{"formula": "K2S5", "space_group": "P2_12_12_1", "property": "Seebeck coefficient against doping and temperature", "of": {"carriers": "holes"}, "method": {"name": "Boltzmann equation at a constant relaxation time, on r²SCAN's bands with spin–orbit coupling and without rVV10", "program": "The DFT code and BoltzTraP2 26.3.1", "known_error": "In our only tests with gaps over 1 eV in r²SCAN, on three oxides and TiCoSb, whose gaps reach 2.2 eV, it fell short of all 14 measured coefficients, typically by a third. Our checks add no k-points between the lines that a note describes, so a value can occasionally be off by several times what they show, above all where many bands cross near an edge, as in a supercell."}, "notes": ["Each mass is that of one parabolic band with as many holes and the same conductivity or Seebeck coefficient.", "While one sign of carrier conducts, the coefficient depends on how the relaxation time changes with energy, and not on its length. The second set of values has scattering in proportion to the density of states, which in doped crystals missed measurements by more, nearly always falling short, and sometimes had the wrong sign.", "The highest power factor is sought among the dopings of 10¹⁷ to 10²¹ per cm³ that give the coefficient the carriers' own sign, and leave the Fermi level within 0.5 eV of the gap.", "Doping only moves the Fermi level in the static crystal's bands, which is crude at 10²¹ per cm³. Phonon drag and polarons are left out, and whether the crystal can be so doped or so heated isn't calculated.", "The remaining notes are on the crystal's structure and ground state.", "The gap in r²SCAN+rVV10 is typically 20 to 30% too narrow, by our tests."], "caution": "Some of these results are doubtful; see the notes after them.", "structure": {"cell": {"a": 6.388, "b": 6.597, "c": 16.879}, "sites": [["K", "4a", 0.0832, 0.2466, 0.1611], ["K", "4a", 0.1148, 0.4155, 0.512], ["S", "4a", 0.0548, 0.7497, 0.159], ["S", "4a", 0.055, 0.6137, 0.801], ["S", "4a", 0.0744, 0.363, 0.8754], ["S", "4a", 0.087, 0.9175, 0.5216], ["S", "4a", 0.2462, 0.838, 0.8488]], "relaxed_in": "r²SCAN+rVV10", "starting_structure": "a calculated one from the Materials Project"}, "values": {"net_doping_per_cm3": [1e+18, 1e+19, 1e+20, 1e+21], "seebeck_coefficient_microvolt_per_K": {"300 K": [656, 457, 260, 77], "600 K": [725, 527, 329, 138], "900 K": [768, 570, 372, 179]}, "seebeck_coefficient_with_scattering_by_density_of_states_microvolt_per_K": {"300 K": [630, 432, 232, 32], "600 K": [691, 493, 294, 100], "900 K": [734, 536, 338, 144]}, "seebeck_coefficient_by_axis_microvolt_per_K": {"a": {"300 K": [661, 462, 265, 86], "600 K": [731, 533, 335, 143], "900 K": [772, 574, 376, 181]}, "b": {"300 K": [644, 446, 247, 51], "600 K": [703, 504, 306, 111], "900 K": [747, 549, 351, 157]}, "c": {"300 K": [null, null, null, null], "600 K": [null, null, null, null], "900 K": [null, null, null, null]}}, "conductivity_over_relaxation_time_1e18_per_ohm_m_s": {"300 K": [0.0067, 0.067, 0.66, 4.7], "600 K": [0.0042, 0.042, 0.41, 3.3], "900 K": [0.003, 0.03, 0.29, 2.5]}, "conductivity_over_relaxation_time_by_axis_1e18_per_ohm_m_s": {"a": {"300 K": [0.011, 0.11, 1.1, 8.2], "600 K": [0.0073, 0.073, 0.71, 5.9], "900 K": [0.0053, 0.053, 0.52, 4.5]}, "b": {"300 K": [0.009, 0.089, 0.86, 5.5], "600 K": [0.0049, 0.049, 0.47, 3.4], "900 K": [0.0031, 0.031, 0.3, 2.4]}, "c": {"300 K": [null, null, null, null], "600 K": [null, null, null, null], "900 K": [null, null, null, null]}}, "undoped_seebeck_coefficient_microvolt_per_K": {"900 K": -689}, "undoped_seebeck_coefficient_with_scattering_by_density_of_states_microvolt_per_K": {"900 K": -882}, "undoped_seebeck_coefficient_by_axis_microvolt_per_K": {"a": {"900 K": -180}, "b": {"900 K": -622}, "c": {"900 K": -1110}}, "undoped_conductivity_over_relaxation_time_1e18_per_ohm_m_s": {"900 K": 4.9e-05}, "undoped_conductivity_over_relaxation_time_by_axis_1e18_per_ohm_m_s": {"a": {"900 K": 4.4e-05}, "b": {"900 K": 4.3e-05}, "c": {"900 K": 6e-05}}, "undoped_carriers_of_each_sign_per_cm3": {"900 K": 3500000000000000.0}, "fermi_level_below_the_valence_band_top_eV": {"300 K": [-0.15, -0.09, -0.02, 0.06], "600 K": [-0.35, -0.23, -0.11, 0.03], "900 K": [-0.57, -0.39, -0.21, -0.02]}, "conductivity_mass_in_electron_masses": {"300 K": [4.2, 4.2, 4.3, 5.9], "600 K": [6.7, 6.7, 6.8, 8.6], "900 K": [9.4, 9.4, 9.6, 11]}, "seebeck_mass_in_electron_masses": {"300 K": [3.5, 3.5, 3.4, 2.7], "600 K": [3.0, 3.0, 3.0, 2.7], "900 K": [2.8, 2.8, 2.8, 2.6]}, "highest_power_factor_over_relaxation_time_1e10_W_per_m_K2_s": {"300 K": 5.2, "600 K": 7.0, "900 K": 8.1}, "doping_at_that_power_factor_per_cm3": {"300 K": 3e+20, "600 K": 5e+20, "900 K": 9e+20}, "seebeck_coefficient_at_that_power_factor_microvolt_per_K": {"300 K": 182, "600 K": 190, "900 K": 191}, "gap_of_these_bands_eV": 1.94}, "ground_state": {"method": "r²SCAN+rVV10", "program": "dft", "energy_above_hull_meV_per_atom": 0, "magnetic_order": "none"}, "notes_on_the_results": {"notes": ["The bands have a gap of 1.94 eV, against a gap of 1.94 eV without spin–orbit coupling.", "The sums count the calculated bands' states within 1.2 eV of the band edges, with BoltzTraP2's limit on the Fermi function's argument (fd._FD_XMAX) set to 60. For the second set, our script finds the mean squared velocity at each energy in bins of 0.005 meV, on up to eight randomly shifted k-meshes.", "BoltzTraP2 interpolated the bands from 504 k-points that symmetry leaves distinct, and misses further points near the edges by about 1 meV. The crystal's lattice planes lie up to 16.9 Å apart, so each k-point near a band edge was put on a line of 16 across the zone, at right angles to those planes. As a check, the sums were repeated with lines of half as many, and with a Fourier series that is smoother from one line to the next, each time with other random shifts. That changes the given tables of Seebeck coefficients and conductivities by 4% or less, with a coefficient's size taken as at least 86 μV/K and at most 500. Any that it changes by over 5%, or doesn't give, is null, as is an axis's coefficient wherever its conductivity is. So is any mass or power factor that rests on one, or itself changes by over 10%, or whose best doping isn't settled.", "The undoped values hang on the gap, and the coefficient above all on the assumption that electrons and holes have the same relaxation time. At 900 K they hold only for a perfect crystal, since a real one's defects can outnumber so few carriers. At 300 and 600 K so few carriers cross the gap that they aren't given.", "The values without an axis are for grains of all orientations side by side. It can conduct under 5% as well along c as it does at best, so the coefficient there is of little use.", "The remaining notes are on the crystal's structure and ground state.", "Only estimates put some other structures of this formula higher, so one may still be lower. They rest partly on a stored DFT result in the DFT code's r²SCAN, shifted by a fit to the scale of the DFT code's r²SCAN+rVV10, and partly on a structure that a learned potential relaxed, and DFT didn't."]}, "run_times": {"this_property": ["r²SCAN single point (28 atoms, 18 k-points): 27 s on 4 vCPUs (AMD EPYC).", "r²SCAN single point (28 atoms, 60 k-points): 17 s on 16 vCPUs (AMD EPYC).", "r²SCAN single point with band energies, 2 runs (28 atoms, 18 k-points): 14 s (bands at 12 k-points) and 34 s (bands at 38 k-points) on 16 vCPUs (AMD EPYC).", "r²SCAN+SOC single point with band energies, 3 runs (28 atoms, 18 k-points): from 64 s (bands at 18 k-points) to 3.9 min (bands at 91 k-points) on 16 vCPUs (Intel Xeon), summing to 7.2 min.", "r²SCAN+SOC single point with band energies, 2 runs (28 atoms, 18 k-points): 9.4 min (bands at 200 k-points) and 12 min (bands at 199 k-points) on 16 vCPUs (Intel Xeon).", "BoltzTraP2, band interpolation and Boltzmann transport, 3 runs (28 atoms, 36 bands): from 17 s (263 irreducible k-points) to 31 s (504 irreducible k-points) on 4 vCPUs (AMD EPYC), summing to 79 s.", "Together these used 8.0 vCPU-hours."]}}